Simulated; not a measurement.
{"formula": "Sr2CdCl6", "space_group": "P2_1/c", "property": "band gap", "method": {"name": "HSE06, without phonons or spin–orbit coupling, but for the values that name the coupling", "program": "dft"}, "notes": ["Coordinates of k are in the reciprocal axes of the conventional cell."], "values": {"band_gap_eV": 5.74, "gap_type": "direct", "valence_top_at": "Γ", "conduction_bottom_at": "Γ", "least_direct_gap_eV": 5.74, "band_gap_with_spin_orbit_eV": 5.73}, "structure": {"cell": {"a": 6.498, "b": 7.645, "c": 11.239, "beta": 123.82}, "sites": [["Sr", "4e", 0.2861, 0.1114, 0.7454], ["Cd", "2a", 0, 0, 0], ["Cl", "4e", 0.1359, 0.0353, 0.2608], ["Cl", "4e", 0.2181, 0.6896, 0.0585], ["Cl", "4e", 0.3965, 0.17, 0.0608]], "relaxed_in": "r²SCAN+rVV10", "starting_structure": "a calculated one from the Alexandria database"}, "ground_state": {"method": "r²SCAN+rVV10", "program": "dft", "energy_above_hull_meV_per_atom": 16, "band_gap_eV": 4.96, "magnetic_order": "none"}, "notes_on_the_results": {"notes": ["The valence bands are as high at the zone-boundary point k = (0.5, 0.5, −0.5), to within 0.01 eV.", "The gap with spin–orbit coupling is HSE06's, less the 0.01 eV that the coupling takes from the gap in r²SCAN on this structure."], "on_the_method": {"known_error": "In our tests on ten ionic halides to which it gave 4 to 6 eV, HSE06 was 1.1 to 2.6 eV narrower than the measured band gap."}}, "run_times": {"this_property": ["HSE06 single point with band energies (18 atoms, 12 k-points, bands at 8 k-points): 44 s on 16 vCPUs (Intel Xeon).", "r²SCAN single point (18 atoms, 24 k-points): 17 s on 4 vCPUs (Intel Xeon).", "r²SCAN single point (18 atoms, 90 k-points): 11 s on 16 vCPUs (Intel Xeon).", "r²SCAN single point with band energies, 2 runs (18 atoms, 24 k-points): 13 s (bands at 35 k-points) and 19 s (bands at 73 k-points) on 16 vCPUs (Intel Xeon).", "r²SCAN+SOC single point with band energies (18 atoms, 24 k-points, with a search for the band edges over many further k-points): 30 s on 16 vCPUs (Intel Xeon).", "Together these used 32 vCPU-minutes.", "Of these, the runs added for a study of the band edges with spin–orbit coupling (methods run: r²SCAN, r²SCAN+SOC) used 21 vCPU-minutes.", "A calculation may also rest on runs that weren't added for it."]}}